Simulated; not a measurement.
{"formula": "C11H11NO5Zn", "space_group": "P2_1", "property": "orbital make-up of the electronic states", "method": {"name": "r²SCAN+rVV10, with Löwdin's projections of the states", "program": "our DFT code", "known_error": "In our tests on 61 crystals, our DFT code and VASP agreed within 0.05 eV on a centre and 1 point on a share nine times in ten, but another choice of orbitals often changes a share by 10 to 60% of itself, and typically moves a centre by 0.1 eV, or by 0.3 for an early metal's d and 0.7 for a metal's p."}, "notes": ["Our DFT code projects the states on free atoms' orbitals, made orthogonal by Löwdin's method, and our own script averages over energy, so counts and shares are approximate.", "A shell's centre is the mean energy of the middle 80% of its filled states, over all its element's atoms, and its marks are the means around their 10% and 90% points. Its count includes its share of the bonds, so a formally empty shell has one too.", "What a shell has below the lowest energy that is counted, as in the 2s bands of N, O and F, is left out, so its count can be short.", "In our tests against measurement (in arXiv:1505.05245 and arXiv:2007.11150), r²SCAN put the d states of Zn and Cd 1.6 to 3.2 eV too high.", "Energies are from the valence-band top, and states are counted down to −12 eV, or −17 for Zn 3d. A shell may have gaps between its marks, so its centre is a mean and needn't be a level. Weight in a distant band can pull a mark far out, and the centre too.", "The shares of the highest filled and the lowest empty state are means over any states that are degenerate with them. Those within 0.3 eV can differ, since a flatter band nearby can outweigh that state.", "The rest of the states lies in shells that aren't named, such as most elements' outer s, or in no orbital, as between the atoms. Most metals' empty p shells aren't projected on, so their neighbours' counts and shares take in part of that weight.", "The remaining notes are on the crystal's structure and ground state.", "The gap in r²SCAN+rVV10 is typically 20 to 30% too narrow, by our tests."], "values": {"filled_shells": {"N 2p": {"electrons_per_atom": 3.9, "centre_eV": -4.91, "lower_mark_eV": -9.3, "upper_mark_eV": -0.7}, "H 1s": {"electrons_per_atom": 0.7, "centre_eV": -5.25, "lower_mark_eV": -10.0, "upper_mark_eV": -1.8}, "Zn 3d": {"electrons_per_atom": 9.9, "centre_eV": -4.23, "lower_mark_eV": -5.7, "upper_mark_eV": -2.5}, "C 2p": {"electrons_per_atom": 2.7, "centre_eV": -4.51, "lower_mark_eV": -8.9, "upper_mark_eV": -0.6}, "O 2p": {"electrons_per_atom": 4.8, "centre_eV": -3.07, "lower_mark_eV": -7.2, "upper_mark_eV": -0.4}}, "shares_within_0.3_eV_of_the_valence_band_top_percent": {"O 2p": 55, "C 2p": 34, "H 1s": 4, "N 2p": 3, "Zn 3d": 2, "the rest": 2}, "shares_within_0.3_eV_of_the_conduction_band_bottom_percent": {"C 2p": 78, "O 2p": 14, "H 1s": 1, "N 2p": 1, "the rest": 6}, "shares_of_the_highest_filled_state_percent": {"O 2p": 65, "C 2p": 16, "H 1s": 10, "N 2p": 4, "Zn 3d": 2, "the rest": 3}, "shares_of_the_lowest_empty_state_percent": {"C 2p": 77, "O 2p": 14, "H 1s": 1, "N 2p": 1, "the rest": 6}}, "structure": {"cell": {"a": 8.218, "b": 6.269, "c": 11.155, "beta": 103.94}, "sites": [["N", "2a", 0.2625, 0.0006, 0.1694], ["H", "2a", 0.0434, 0.535, 0.4658], ["H", "2a", 0.1311, 0.4954, 0.2683], ["H", "2a", 0.2636, 0.0782, 0.9856], ["H", "2a", 0.3031, 0.3285, 0.1503], ["H", "2a", 0.3192, 0.8804, 0.2267], ["H", "2a", 0.3853, 0.043, 0.6292], ["H", "2a", 0.4849, 0.1864, 0.2265], ["H", "2a", 0.4125, 0.1609, 0.8173], ["H", "2a", 0.4576, 0.7844, 0.9622], ["H", "2a", 0.4803, 0.0092, 0.4367], ["H", "2a", 0.4475, 0.4538, 0.9143], ["Zn", "2a", 0.0147, 0.9687, 0.1708], ["C", "2a", 0.1386, 0.421, 0.4574], ["C", "2a", 0.1418, 0.7822, 0.9883], ["C", "2a", 0.1423, 0.3088, 0.672], ["C", "2a", 0.1893, 0.3992, 0.3482], ["C", "2a", 0.2073, 0.2917, 0.5588], ["C", "2a", 0.2816, 0.9382, 0.0458], ["C", "2a", 0.311, 0.2489, 0.3393], ["C", "2a", 0.3495, 0.2025, 0.2171], ["C", "2a", 0.3318, 0.1444, 0.551], ["C", "2a", 0.3841, 0.1249, 0.4423], ["C", "2a", 0.452, 0.8375, 0.0543], ["O", "2a", 0.0176, 0.7596, 0.0354], ["O", "2a", 0.0111, 0.4232, 0.6635], ["O", "2a", 0.1575, 0.6821, 0.8939], ["O", "2a", 0.2113, 0.2137, 0.7698], ["O", "2a", 0.4678, 0.6655, 0.1389]], "relaxed_in": "r²SCAN+rVV10", "starting_structure": "a measured one from the Crystallography Open Database"}, "ground_state": {"method": "r²SCAN+rVV10", "program": "our DFT code", "energy_above_hull_meV_per_atom": 170, "magnetic_order": "none"}, "notes_on_the_results": {"notes": ["The remaining notes are on the crystal's structure and ground state.", "Its volume ends 6% smaller than in the measured structure from which it began. The calculation leaves out thermal and zero-point expansion."]}, "run_times": {"this_property": ["Our DFT code, r²SCAN+rVV10 single point with density of states (58 atoms, 48 k-points, 315-point k-mesh for the density of states): 2.7 min on 16 vCPUs (AMD EPYC)."]}}